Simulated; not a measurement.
{"formula": "SnVSe2", "space_group": "P6_3/mmc", "property": "magnetic ground state among collinear orders", "method": {"name": "r²SCAN", "program": "dft", "known_error": "On metals of V to Ni other than oxides and halides in our tests, it told rightly whether a magnet has a net moment or is an antiferromagnet in 82 of 96, made strong magnets' net moments 14% too large on average, and gave moments to 13 of 22 that have no magnetic order. Its competing phases and elements may have used any of our builds. Put on one zero, their energies agreed within 0.13 meV per atom in nine of ten, but about one magnetic run in fifty ended in another state."}, "notes": ["The moments are spins alone, and a site's is that within a sphere whose radius is about 0.4 of its atom's shortest bond.", "The values with spin–orbit coupling rest on a further run, with no atom moved and the spins started along c. All the others leave it out.", "Plain r²SCAN's moments in the antiferromagnetic metals that we tested were about right where the measured ones are large, but 1 to 2 μB too high where those are about 2 μB or less. Plain r²SCAN also gives moments, small or large, to many metals that have no magnetic order.", "Without a U, r²SCAN can turn an insulating sulfide or selenide with moments into a metal, as r²SCAN did GaV₄S₈ in our tests, though most such metals had no gap in HSE06 either."], "caution": "Some of these results are doubtful; see the notes after them.", "values": {"magnetic_order": "antiferromagnetic", "kind_of_order_is_decided_in_this_method": true, "net_moment_μB_per_formula_unit": 0.0, "site_moments_μB": {"V": [1.22, -1.22], "Se": [0.04, -0.04]}, "with_spin_orbit": {"sizes_of_spin_moments_μB": {"V": 1.23}}, "without_it_on_the_same_k_points": {"sizes_of_spin_moments_μB": {"V": 1.23}}, "list_of_orders": [{"order": "the ground state's order (spins opposed in 2/3 of the V–V pairs at 3.41 Å, 2/3 at 5.91 Å and 2/3 at 9.18 Å)", "energy_meV_per_magnetic_atom": -163}, {"order": "spins opposed in 2/3 of the V–V pairs at 3.41 Å, 2/3 at 5.91 Å and 1/3 at 9.18 Å", "energy_meV_per_magnetic_atom": -163}, {"order": "spins opposed in 2/3 of the V–V pairs at 3.41 Å, 2/3 at 5.91 Å and half at 9.18 Å", "energy_meV_per_magnetic_atom": -162}, {"order": "spins opposed in 2/3 of the V–V pairs at 3.41 Å, 1/3 at 5.91 Å and 1/3 at 9.18 Å", "energy_meV_per_magnetic_atom": -146}, {"order": "parallel spins (1.6 μB on V)", "energy_meV_per_magnetic_atom": 0}]}, "structure": {"cell": {"a": 3.412, "c": 17.936}, "sites": [["Sn", "2a", 0, 0, 0], ["V", "2c", "1/3", "2/3", 0.25], ["Se", "4e", 0, 0, 0.1642]], "relaxed_in": "r²SCAN", "starting_structure": "a calculated one, made by putting other elements into a structure from the Materials Project or the Crystallography Open Database and relaxing it with the learned potential PET-OMat"}, "ground_state": {"method": "r²SCAN", "program": "dft", "energy_above_hull_meV_per_atom": 134}, "notes_on_the_results": {"notes": ["By their coarse meshes of k-points, the list's energies can be several meV off.", "Spins are opposed in 2/3 of the V–V pairs at 3.41 Å. The spins form alternating (110) layers, 1.7 Å apart.", "This is the lowest state found from 16 collinear starts. The list's distances and energies, per V, are from rougher runs with fewer k-points, on one structure close to the final one. With the two compared states relaxed and with the full k-points, this state lies 77 meV per V below the state without moments. The list leaves out further states, from +7.1 up.", "In its magnetic order, a distortion strains the crystal by up to 0.9% and shifts atoms by up to 0.08 Å, which is averaged out in the structure that is given."]}}